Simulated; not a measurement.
{"formula": "ZnSbO2Cl", "space_group": "P2_1/m", "property": "electric field gradients and quadrupole couplings", "method": {"name": "r²SCAN+rVV10", "program": "dft", "known_error": "In our tests on 74 crystals, 83 quadrupole couplings of various elements lay typically 10% from the measured ones, and within 25% four times in five, though small ones can be far off."}, "notes": ["The gradients are for atoms at rest. Vzz is the tensor's principal value of largest size. A coupling is the size of eQVzz/h, for the isotope's tabulated quadrupole moment Q (Stone, IAEA, INDC(NDS)-0833, 2021). A site's number counts its element's sites in the structure's order.", "Spin–orbit coupling is left out, which can move the gradients at and beside Sb. In our tests it moved some heavy elements' by next to nothing, and Bi's in Bi₂Se₃ by over half.", "The remaining notes are on the crystal's structure and ground state.", "The gap in r²SCAN+rVV10 is typically 20 to 30% too narrow, by our tests."], "structure": {"cell": {"a": 5.726, "b": 3.95, "c": 7.18, "beta": 83.29}, "sites": [["Zn", "2e", 0.1276, 0.25, 0.1093], ["Sb", "2e", 0.2001, 0.25, 0.6034], ["O", "2e", 0.0052, 0.25, 0.8564], ["O", "2e", 0.9536, 0.25, 0.4031], ["Cl", "2e", 0.5005, 0.25, 0.182]], "relaxed_in": "r²SCAN+rVV10", "starting_structure": "a calculated one, made by putting other elements into a structure from the Materials Project or the Crystallography Open Database and relaxing it with the learned potential PET-OMat"}, "values": {"sites": {"Zn": {"Vzz_1e21_V_per_m2": 4.19, "asymmetry": 0.68, "isotope": "67Zn", "quadrupole_coupling_size_MHz": 12.4, "highest_NQR_line_MHz": 3.45}, "Sb": {"Vzz_1e21_V_per_m2": -31.2, "asymmetry": 0.19, "isotope": "121Sb", "quadrupole_coupling_size_MHz": 409, "highest_NQR_line_MHz": 122}, "O1": {"Vzz_1e21_V_per_m2": 5.49, "asymmetry": 0.39, "isotope": "17O", "quadrupole_coupling_size_MHz": 3.4, "highest_NQR_line_MHz": 0.991}, "O2": {"Vzz_1e21_V_per_m2": -3.79, "asymmetry": 0.21, "isotope": "17O", "quadrupole_coupling_size_MHz": 2.34, "highest_NQR_line_MHz": 0.697}, "Cl": {"Vzz_1e21_V_per_m2": 11.5, "asymmetry": 0.08, "Vzz_axis": "towards a neighbouring Zn", "isotope": "35Cl", "quadrupole_coupling_size_MHz": 22.6, "highest_NQR_line_MHz": 11.3}}}, "ground_state": {"method": "r²SCAN+rVV10", "program": "dft", "energy_above_hull_meV_per_atom": 14, "magnetic_order": "none"}, "notes_on_the_results": {"notes": ["By Löwdin's projections, Cl's p orbital along the axis of Vzz holds 1.79 electrons, and the two across it 1.92 each on average. These counts move charge from anions to cations, so they compare only between sites with like neighbours, and to about 0.03 electron. In our tests an imbalance of under 0.2 electron followed the gradient poorly."]}, "run_times": {"this_property": ["r²SCAN+rVV10 single point with electric field gradients (10 atoms, 240 k-points): 16 s on 4 vCPUs (AMD EPYC).", "r²SCAN+rVV10 single point (10 atoms, 240 k-points): 18 s on 4 vCPUs (AMD EPYC).", "Together these used 2.3 vCPU-minutes."]}}